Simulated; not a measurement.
{"formula": "SrLaSbTe", "space_group": "R3m", "property": "Pockels effect", "method": {"name": "r²SCAN perturbation theory for χ⁽²⁾, the Raman tensors and the Born charges, and r²SCAN+rVV10 finite displacements for the vibrations at Γ, in a clamped cell at 0 K and at low optical frequency", "program": "The DFT code, with our own scripts for combining those by Veithen, Gonze and Ghosez's formula", "known_error": "In our tests on three crystals whose gaps in r²SCAN are under 1.5 eV, CdSe's r was 0.9 times the measured one, GaAs's 1.4 times, and CuCl's had the wrong sign."}, "notes": ["r is in Voigt's notation, with x along a and z along c. Symmetry gives the entries that aren't listed, and all change sign in the inverted crystal.", "Each largest value is over all polarisations of the light and directions of the field. The field's sense, which isn't given, is the one that makes r positive, and its parts' signs follow that.", "A field E changes the refractive index n by −n³rE/2.", "The values leave out spin–orbit coupling.", "The remaining notes are on the crystal's structure and ground state.", "Without spin–orbit coupling, a narrow gap in r²SCAN+rVV10 of a compound of Sb, Te, Hg or Tl can be too wide as well as too narrow.", "With spin–orbit coupling a gap in r²SCAN+rVV10 is usually too narrow, so it needn't be nearer the real one than the gap without."], "values": {"largest_r_pm_per_V": 2.24, "largest_n3r_pm_per_V": 60.0, "largest_n3r_over_the_permittivity_along_the_field_pm_per_V": 3.82, "of_the_largest_r": {"light_polarised": "at θ = 46° from z and φ = −30° from x", "field": "at θ = 33° from z and φ = −30° from x", "electrons_part_pm_per_V": 0.23, "ions_part_pm_per_V": 2.01, "clamped_permittivity_along_the_field": 15.9, "vibrations_that_give_most": [{"frequency_cm-1": 130, "part_pm_per_V": 1.22, "kinetic_energy": "63% on Sb and 29% on Sr"}, {"frequency_cm-1": 124, "part_pm_per_V": 0.52, "kinetic_energy": "51% on Sb, 26% on Sr and 19% on La"}]}, "of_the_largest_n3r": {"light_polarised": "at θ = 59° from z and φ = −30° from x", "field": "at θ = 36° from z and φ = −30° from x", "refractive_index": 3.016, "r_pm_per_V": 2.19, "electrons_part_pm_per_V": 0.19, "ions_part_pm_per_V": 2.0, "vibrations_that_give_most": [{"frequency_cm-1": 130, "part_pm_per_V": 1.11, "kinetic_energy": "63% on Sb and 29% on Sr"}, {"frequency_cm-1": 124, "part_pm_per_V": 0.48, "kinetic_energy": "51% on Sb, 26% on Sr and 19% on La"}]}, "of_the_largest_n3r_over_the_permittivity": {"light_polarised": "at θ = 59° from z and φ = −30° from x", "field": "at θ = 24° from z and φ = −30° from x", "refractive_index": 3.015, "r_pm_per_V": 2.15, "electrons_part_pm_per_V": 0.11, "ions_part_pm_per_V": 2.03, "clamped_permittivity_along_the_field": 15.4, "vibrations_that_give_most": [{"frequency_cm-1": 130, "part_pm_per_V": 1.25, "kinetic_energy": "63% on Sb and 29% on Sr"}, {"frequency_cm-1": 124, "part_pm_per_V": 0.34, "kinetic_energy": "51% on Sb, 26% on Sr and 19% on La"}]}, "r_pm_per_V": {"r33": -2.1, "r13": -1.67, "r51": -0.85, "r22": -0.72}, "electrons_parts_pm_per_V": {"r33": -0.76, "r13": 0.35, "r51": 0.41, "r22": -1.04}, "ions_parts_pm_per_V": {"r33": -1.33, "r13": -2.02, "r51": -1.26, "r22": 0.32}, "refractive_indices_for_light_polarised": {"across c": 3.075, "along c": 2.864}}, "structure": {"cell": {"a": 4.674, "c": 22.954}, "sites": [["Sr", "3a", 0, 0, 0], ["La", "3a", 0, 0, 0.4928], ["Sb", "3a", 0, 0, 0.7514], ["Te", "3a", 0, 0, 0.2448]], "relaxed_in": "r²SCAN+rVV10", "starting_structure": "a calculated one from the Alexandria database"}, "ground_state": {"method": "r²SCAN+rVV10", "program": "dft", "energy_above_hull_meV_per_atom": 66, "magnetic_order": "none"}, "notes_on_the_results": {"notes": ["The electrons' response keeps r²SCAN's own gap, which is about 0.9 eV on its k-mesh, though a mesh can miss the band edges. The cell is clamped, as above its acoustic resonances, so the part that a piezoelectric strain adds is left out."]}, "run_times": {"this_property": ["r²SCAN DFPT Raman tensors and χ⁽²⁾ with their ground state (4 atoms, 5×5×5 k-mesh, 10×10×10 k-mesh for the density and further k-points of its own for the field's response): 4.5 min on 16 vCPUs (Intel Xeon).", "r²SCAN+rVV10 finite-difference Γ-point phonons with their ground state (4 atoms, 196 k-points): 24 s on 16 vCPUs (AMD EPYC).", "r²SCAN DFPT permittivity and Born charges with their ground state (4 atoms, 196 k-points, further k-points of its own for the field's response): 37 s on 4 vCPUs (AMD EPYC).", "Together these used 81 vCPU-minutes."]}}